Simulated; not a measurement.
{"formula": "MnFe4Ga", "space_group": "P-1", "property": "magnetic moments under pressure", "method": {"name": "r²SCAN, from cells of slightly less and more volume with the shape and atoms relaxed, at 0 K", "program": "dft", "known_error": "In our tests of r²SCAN on three strongly magnetic metals, the net moment's fall with pressure was within 12% of the measured one in two of them, but three times too small in YFe₂, and in 29 crystals whose d ln m/d ln V was 1 or more, another meta-GGA found no magnetic order in half, and typically differed by a factor of two in the rest."}, "notes": ["The remaining notes are on the crystal's structure and ground state.", "r²SCAN puts the magnetic metals Cr, Fe and Co too low in energy beside many of their compounds, so one that has been made can seem unstable, most of all where that element is among its competing phases.", "r²SCAN can give a metal moments that are too large, or that the real one lacks, and can choose the wrong order."], "values": {"log_moment_slope_with_log_volume": 0.69, "hydrostatic_bulk_modulus_GPa": 133}, "structure": {"cell": {"a": 4.852, "b": 5.74, "c": 6.449, "alpha": 102.93, "beta": 110.39, "gamma": 106.95}, "sites": [["Mn", "2i", 0.2593, 0.2169, 0.0791], ["Fe", "2i", 0.2342, 0.3666, 0.7346], ["Fe", "2i", 0.2571, 0.6973, 0.0842], ["Fe", "2i", 0.2653, 0.5474, 0.4207], ["Fe", "2i", 0.261, 0.0355, 0.4119], ["Ga", "2i", 0.2276, 0.8672, 0.735]], "relaxed_in": "r²SCAN", "starting_structure": "a calculated one from the Alexandria database"}, "ground_state": {"method": "r²SCAN", "program": "dft", "energy_above_hull_meV_per_atom": 50, "magnetic_order": "ferromagnetic"}, "notes_on_the_results": {"notes": ["With 2% less and more volume (steps of 0.02 in ln V), and the shape and atoms relaxed, in the same magnetic order, the pressure changes by +2.78 and −2.54 GPa, which is a bulk modulus of 133 GPa. Each 1% of volume changes a by 0.40%, b by 0.26% and c by 0.37%, and the angles too.", "The integral of the spin density's size, which is 2.57 μB per atom, changes by −1.39% when squeezed and by +1.36% when stretched, so d ln m/d ln V is 0.69. The net moment changes by −0.190 and +0.184 μB per formula unit."]}, "run_times": {"this_property": ["r²SCAN relaxation in a fixed cell, 11 runs (12 atoms, 640 k-points, spin-polarised): from 82 s (2 steps) to 2.4 min (4 steps) on 16 vCPUs (AMD EPYC), summing to 21 min."]}}